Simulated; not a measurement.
{"formula": "Gd2WO6", "space_group": "P2_12_12_1", "property": "Bader charges", "method": {"name": "r²SCAN, with Bader's analysis of the density", "program": "our DFT code", "known_error": "In our tests on over 100 crystals, our DFT code's and VASP's mean charges of an element differed by 0.01 e in the median, and by about 0.3 e at most, in perchlorates, where our DFT code's match a calculation with all the electrons."}, "notes": ["Sites are numbered by element in the order of the structure's list, and are given only where an element's atoms differ by 0.05 e or more.", "A Bader charge is not an oxidation state: in a salt it's usually smaller, and in an alloy it also counts how the atoms share the space.", "Our own script averages the atoms' charges, and gives any maximum of the density on a bond between two like atoms of a non-metal or metalloid to those atoms.", "The values leave out spin–orbit coupling.", "The remaining notes are on the crystal's structure and ground state.", "A real form can lie above another if it is made at high pressure or temperature. DFT can also misrank two forms, as r²SCAN puts rutile above anatase, and hcp Co above bcc.", "In a wide-gap oxide of Ti, V, Nb, Ta, Mo or W, the gap in r²SCAN is typically 0 to 15% below the measured edge of absorption, by our tests.", "r²SCAN can choose the wrong magnetic order, or give one to a crystal that really has none."], "caution": "The crystal's structure or ground state is in some doubt; see the notes after the results.", "structure": {"cell": {"a": 5.285, "b": 9.15, "c": 10.016}, "sites": [["Gd", "4a", 0.0218, 0.1037, 0.4648], ["Gd", "4a", 0.0342, 0.2194, 0.8712], ["W", "4a", 0.0405, 0.4954, 0.3482], ["O", "4a", 0.077, 0.8464, 0.0288], ["O", "4a", 0.173, 0.9518, 0.2924], ["O", "4a", 0.1872, 0.6364, 0.8201], ["O", "4a", 0.1897, 0.6383, 0.2379], ["O", "4a", 0.226, 0.112, 0.0668], ["O", "4a", 0.2495, 0.5898, 0.492]], "relaxed_in": "r²SCAN", "starting_structure": "a calculated one from the Materials Project"}, "values": {"mean_charges_e": {"Gd": 2.22, "W": 3.13, "O": -1.26}, "charges_of_unlike_sites_e": {"O1": -1.27, "O2": -1.21, "O3": -1.25, "O4": -1.23, "O5": -1.3, "O6": -1.32}, "mean_basin_volumes_Å3": {"Gd": 14.5, "W": 8.6, "O": 13.9}}, "ground_state": {"method": "r²SCAN", "program": "our DFT code", "energy_above_hull_meV_per_atom": 8, "magnetic_order": "antiferromagnetic", "kind_of_order_is_decided_in_this_method": false}, "notes_on_the_results": {"notes": ["The remaining notes are on the crystal's structure and ground state.", "The crystal lies 8 meV per atom above another structure of this formula, one built by analogy with a form of Sm₂WO₆, in space group P2/c.", "The magnetic order is undecided, since the lowest states are too close to rank with confidence."]}, "run_times": {"this_property": ["Our DFT code, r²SCAN single point with Bader charges (36 atoms, 90 k-points, spin-polarised): 2.6 min on 16 vCPUs (AMD EPYC)."]}}